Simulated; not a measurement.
{"formula": "Y2Co2Ag", "space_group": "Cmmm", "property": "plasma frequency and Fermi velocity", "method": {"name": "r²SCAN", "program": "The DFT code and BoltzTraP2 26.3.1", "known_error": "In our tests on 28 metals, its plasma frequencies missed the measured ones by 13% in the median and were mostly too high, most of all in the magnets Fe and FeSn, at 1.7 and 2.6 times the measured."}, "notes": ["BoltzTraP2 interpolated the bands from 485 irreducible k-points. The sums over the Fermi surface are at 300 K, without spin–orbit coupling. The plasma frequency is Drude's, unscreened. All electrons are taken to have one mean free path λ, which isn't calculated. Correlations that make electrons heavier are left out.", "These are the figures of the magnetic order that is given, and can change much with that order.", "The remaining notes are on the crystal's structure and ground state.", "r²SCAN puts the magnetic metals Cr, Fe and Co too low in energy beside many of their compounds, so one that has been made can seem unstable, most of all where that element is among its competing phases.", "r²SCAN can give a metal moments that are too large, or that the real one lacks, and can choose the wrong order."], "structure": {"cell": {"a": 3.809, "b": 13.494, "c": 3.908}, "sites": [["Y", "4i", 0, 0.1325, 0], ["Co", "4j", 0, 0.2908, 0.5], ["Ag", "2c", 0.5, 0, 0.5]], "relaxed_in": "r²SCAN", "starting_structure": "a calculated one from the Alexandria database"}, "values": {"plasma_frequency_eV": 2.8, "rms_fermi_velocity_1e5_m_per_s": 4.05, "resistivity_times_mean_free_path_1e-16_ohm_m2": 26.3, "lowest_plasma_frequency_eV": 2.47, "highest_plasma_frequency_eV": 3.17, "resistivity_times_mean_free_path_along_best_axis_1e-16_ohm_m2": 19.6, "resistivity_times_mean_free_path_along_worst_axis_1e-16_ohm_m2": 35.4}, "ground_state": {"method": "r²SCAN", "program": "dft", "energy_above_hull_meV_per_atom": 46, "magnetic_order": "antiferromagnetic"}, "notes_on_the_results": {"notes": ["The plasma frequency is 3.17 eV along a, 2.71 along b and 2.47 along c, with a root mean square of 2.80. On their own k-mesh, these sums have 0.37 states per eV and atom at the Fermi level.", "The resistivity times λ is 19.6 × 10⁻¹⁶ Ω m² along a, 28.7 along b and 35.4 along c, with a harmonic mean of 26.3."]}, "run_times": {"this_property": ["r²SCAN single point with band energies, 5 runs (10 atoms, 540 k-points, spin-polarised): from 26 s (bands at 77 k-points) to 48 s (bands at 320 k-points) on 16 vCPUs (AMD EPYC), summing to 3.1 min.", "BoltzTraP2, band interpolation and Boltzmann transport, 3 runs (10 atoms): from 4 s (12 bands, 77 irreducible k-points) to 5 s (14 bands, 485 irreducible k-points) on 4 vCPUs (AMD EPYC), summing to 13 s.", "Together these used 51 vCPU-minutes."]}}